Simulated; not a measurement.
{"formula": "CsTiSn2Cl8", "space_group": "P-1", "property": "magnetic ground state among collinear orders", "method": {"name": "r²SCAN+U+rVV10 (U = 1.4 eV on Ti)", "program": "dft", "known_error": "On oxides and halides with a U in our tests, it told rightly whether a magnet has a net moment or is an antiferromagnet in 158 of 184, missed measured ordered moments by 0.3 μB on average, and gave an order to 10 of 11 that really have none. Its competing phases and elements may have used any of our builds. Put on one zero, their energies agreed within 0.13 meV per atom in nine of ten, but about one magnetic run in fifty ended in another state."}, "notes": ["The moments are spins alone, and a site's is that within a sphere whose radius is about 0.4 of its atom's shortest bond.", "The values with spin–orbit coupling rest on a further run, with no atom moved and the spins started along c. All the others leave it out.", "In our tests on five chlorides and bromides, the gap in r²SCAN with a U was up to 1.5 eV too narrow.", "A U can give moments to a compound with one d electron that really has none, as it does the metal SrVO₃, and VO₂, whose ions really pair."], "caution": "Some of these results are doubtful; see the notes after them.", "values": {"magnetic_order": "ferromagnetic", "kind_of_order_is_decided_in_this_method": false, "net_moment_μB_per_formula_unit": 1.0, "magnetisation_T": 0.033, "site_moments_μB": {"Ti": 0.81}, "with_spin_orbit": {"sizes_of_spin_moments_μB": {"Ti": 0.81}, "net_spin_moment_μB_per_formula_unit": 1.0}, "without_it_on_the_same_k_points": {"sizes_of_spin_moments_μB": {"Ti": 0.81}, "net_spin_moment_μB_per_formula_unit": 1.0}, "list_of_orders": [{"order": "spins opposed in none of the Ti–Ti pairs at 6.23 Å, none at 6.25 Å and all at 9.34 Å", "energy_meV_per_magnetic_atom": 0.0}, {"order": "parallel spins", "energy_meV_per_magnetic_atom": 0}, {"order": "spins opposed in all of the Ti–Ti pairs at 6.23 Å, none at 6.25 Å and none at 9.34 Å", "energy_meV_per_magnetic_atom": 0.2}, {"order": "spins opposed in all of the Ti–Ti pairs at 6.23 Å, none at 6.25 Å and all at 9.34 Å", "energy_meV_per_magnetic_atom": 0.2}]}, "structure": {"cell": {"a": 6.247, "b": 6.227, "c": 9.342, "alpha": 77.44, "beta": 82.15, "gamma": 91.81}, "sites": [["Cs", "1a", 0, 0, 0], ["Ti", "1b", 0, 0, 0.5], ["Sn", "2i", 0.548, 0.4776, 0.2499], ["Cl", "2i", 0.0797, 0.7162, 0.7188], ["Cl", "2i", 0.1556, 0.7882, 0.341], ["Cl", "2i", 0.3498, 0.221, 0.4875], ["Cl", "2i", 0.4863, 0.2159, 0.0892]], "relaxed_in": "r²SCAN+U+rVV10 (U = 1.4 eV on Ti)", "starting_structure": "a calculated one from the Alexandria database"}, "ground_state": {"method": "r²SCAN+U+rVV10", "program": "dft", "energy_above_hull_meV_per_atom": 74}, "notes_on_the_results": {"notes": ["By their coarse meshes of k-points, the list's energies can be several meV off.", "The lowest orders that were compared lie within 1 meV per magnetic atom of each other, so in this method the crystal would order only below about 10 K, if at all, unless other pairs of spins couple more strongly.", "The crystal's relaxation moved far from the starting structure.", "The magnetic order is undecided, since the lowest states are too close to rank with confidence. One of them has opposed spins and no net moment, and the values are for another.", "This is the lowest state found from 13 collinear starts. The list's distances and energies, per Ti, are from rougher runs with fewer k-points, on the structure relaxed from parallel spins. With the full k-points, and relaxed only where that promised a gain, the best other state lies within 0.1 meV per Ti of it. In the rougher runs, an opposed order at +0.3 meV per Ti has a gap in r²SCAN+U+rVV10 that is 0.11 eV wider than parallel spins'. The list leaves out further states, from +0.3 up.", "The electrons with a U may settle in several states, and this is the lowest that a search found in this cell."]}}